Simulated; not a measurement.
{"formula": "ScPdSb", "space_group": "F-43m", "property": "point defect", "of": {"defect": "Se on Sb's site"}, "method": {"name": "HSE06 supercell at one k-point, with the atoms held where r²SCAN left them after a search in PBEsol, and corrected for its size", "program": "VASP 6.6.1, with our DFT code for the band gap and the permittivities, our DFT code for the step to the valence-band top, and pydefect 0.10.1 for the correction", "known_error": "Twenty donors' levels were 0.13 eV from measured ones on average, but the eight deeper than 0.1 eV were 0.3 off and the worst 1.2. Any check of this hybrid's levels against measurement, here or in the notes, used r²SCAN's step from the supercell's highest filled level to the valence-band top. None was repeated with the hybrid's own step, which is used here. That step is calculated in our DFT code, and is taken to be the same in VASP."}, "notes": ["Charges from +1 to −1 were calculated, in a supercell of 48 atoms whose images lie 11.0 Å apart. There, at one mean-value k-point, away from Γ, VASP relaxed ten defect structures with PBEsol, and then, with r²SCAN, the best at each charge that the defect held. A relaxation stops, often at its first step in the second functional, once it is predicted to gain under 4 meV more in the first or 8 meV in the second, and that gain is counted. One that runs out of steps may have up to 50 meV left. The size correction (after Kumagai and Oba) uses a static permittivity of 19.4.", "Only the nearest neighbours are listed, so longer bonds may be left out.", "A shallow level's depth isn't the hybrid's own, since the model takes its mass and permittivity from the study in r²SCAN."], "caution": "Some of these results are doubtful; see the notes after them.", "values": {"host_band_gap_eV": 0.47, "stable_charges": null, "transition_levels": [{"charges": "+1/0", "above_valence_band_eV": 0.44, "below_conduction_band_eV": 0.03, "kind": "shallow donor"}]}, "structure": {"cell": {"a": 6.342}, "sites": [["Sc", "4a", 0, 0, 0], ["Pd", "4c", 0.25, 0.25, 0.25], ["Sb", "4b", 0.5, 0.5, 0.5]], "relaxed_in": "r²SCAN", "starting_structure": "a calculated one from the Materials Project"}, "ground_state": {"method": "r²SCAN", "program": "our DFT code", "energy_above_hull_meV_per_atom": 0, "magnetic_order": "none"}, "notes_on_the_results": {"notes": ["VASP then ran HSE06 on two of the defect's structures and on the perfect cell, with the atoms held. Those are the states that were stable in r²SCAN or might become so, and the hybrid hasn't tested any other charge. The valence-band top is the perfect cell's highest level, moved by HSE06's own step from its k-point to the true top, and the gap of 0.5 eV is HSE06's by our DFT code. These values leave out spin–orbit coupling, which narrows the ground state's gap by 0.06 eV. The step from the perfect cell's highest filled level to the valence-band top is 0.63 eV, by two HSE06 runs in our DFT code on r²SCAN's structures: the perfect supercell at its one k-point, and the crystal's own cell on a k-mesh. Having only one k-point shifts that level, usually downwards through the exact exchange, and counting the step from it cancels that error.", "The level (+1/0) is shallow: no deeper state of its electron was found, and a hydrogen-like model with a calculated band mass of 0.82 free-electron masses binds it by roughly 0.03 eV.", "Counting from the valence-band top, the study from r²SCAN's energies, in the same gap, has (+1/0) shallow, about 0.03 eV from the conduction-band bottom by a hydrogen-like model.", "At a charge of +1, it has 4 Pd at 2.73 Å and 6 Sc at 3.17 Å, where Sb had 4 Pd at 2.75 Å and 6 Sc at 3.17 Å.", "In HSE06 some of the charge is in a band at a charge of 0, so that state is left out.", "This method can miss carriers that trap themselves on low-spin Co in its oxides, so it may miss one on Pd here, and a shallow level may in truth be deep. At a charge of −1 the extra electrons spread widely from each of the search's usual starting structures that settled in PBEsol, whose conduction band lies too low. So four distorted starting structures were relaxed again at a k-point where that band lies 0.43 eV higher. None gave a settled structure with those electrons localised in the gap. A DX centre isn't ruled out.", "These further numbers aren't settled. A state at a charge of 0 isn't counted, since some of the charge is in a band. If it is counted, then by HSE06's own states, at +1 and 0, (+1/0) lies 0.17 eV below the conduction-band bottom. The energy of so spread an electron depends on the cell. At its one k-point, the perfect crystal's lowest empty level lies 0.06 eV above the conduction-band bottom, and the electron gains up to 0.13 eV by exchange with itself.", "This study doesn't settle the stable charges, so no value is given for them.", "The remaining notes are on the crystal's structure and ground state.", "Without spin–orbit coupling, a narrow gap in r²SCAN of a compound of Sb, Te, Hg or Tl can be too wide as well as too narrow."]}, "run_times": {"this_property": ["Our DFT code, r²SCAN single point (3 atoms, 5×5×5 k-mesh): 5 s on 4 vCPUs (AMD EPYC).", "Our DFT code, HSE06 single point with band energies (3 atoms, 6×6×6 k-mesh, bands at 1 k-point): 17 s on 16 vCPUs (AMD EPYC).", "Our DFT code, r²SCAN single point with band energies (3 atoms, 7×7×7 k-mesh, bands at 4 k-points): 6 s on 4 vCPUs (AMD EPYC).", "Our DFT code, r²SCAN DFPT Γ-point phonons, permittivity and Born charges with their ground state (3 atoms, 7×7×7 k-mesh, further k-points of its own for the field's response): 25 s on 4 vCPUs (AMD EPYC).", "pydefect, finite-size charge corrections, 10 runs: 1 to 3 s each on 4 vCPUs, summing to 22 s.", "Our DFT code, HSE06 single point of the perfect supercell for the step to the valence-band top (48 atoms, 1 k-point): 14 s on 16 vCPUs (Intel Xeon).", "Our DFT code, HSE06 single point with band edges for the step to the valence-band top (3 atoms, 392 k-points): 8 s on 16 vCPUs (Intel Xeon).", "Its runs, timed or not, include those on the perfect crystal, and the semilocal search for the defect's structures."]}}